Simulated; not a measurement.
{"formula": "CH2HgN5", "space_group": "P2_1/c", "property": "effective masses", "method": {"name": "r²SCAN+rVV10 without spin–orbit coupling or phonons, as the bare bands' conductivity masses, averaged over each edge's carriers at 300 K", "program": "The DFT code and BoltzTraP2 26.3.1", "known_error": "In our tests against HSE06 with spin–orbit coupling, r²SCAN's mean masses were 8% off for the electrons of 12 semiconductors and 13% off for the holes of nine, which were mostly too light."}, "notes": ["A carrier's mass is the harmonic mean over directions.", "The distance to the next band is the least at one k-point, among the states within 0.1 eV of the edge.", "Coordinates of k are in the reciprocal axes of the conventional cell.", "The remaining notes are on the crystal's structure and ground state.", "The gap in r²SCAN+rVV10 is typically 20 to 30% too narrow, by our tests."], "values": {"electron_mass_mₑ": 0.87, "electron_masses_by_direction_mₑ": {"along b": 0.61, "at 16° from the normal to the bc plane": 0.73, "at 16° from c": 2.2}, "electron_mass_within_layers_mₑ": 0.67, "electron_density_of_states_mass_mₑ": 0.92, "effective_density_of_conduction_states_at_300_K_per_cm3": 2.2e+19, "conduction_bottom_at": "Γ", "distance_to_the_next_conduction_band_eV": 0.34, "hole_mass_mₑ": 1.4, "hole_masses_by_direction_mₑ": {"at 18° from a": 0.79, "along b": 1.3, "at 18° from the normal to the ab plane": 9.3}, "hole_mass_within_layers_mₑ": 1.6, "hole_density_of_states_mass_mₑ": 2.0, "effective_density_of_valence_states_at_300_K_per_cm3": 7.2e+19, "valence_top_at": "zone-boundary point k = (0.5, 0, 0)", "distance_to_the_next_valence_band_eV": 0.16}, "structure": {"cell": {"a": 5.073, "b": 13.016, "c": 6.613, "beta": 104.12}, "sites": [["Hg", "4e", 0.0498, 0.0948, 0.031], ["C", "4e", 0.4349, 0.7218, 0.2381], ["N", "4e", 0.2422, 0.1726, 0.6271], ["N", "4e", 0.3063, 0.2265, 0.1504], ["N", "4e", 0.2864, 0.6347, 0.1874], ["N", "4e", 0.3406, 0.6828, 0.6942], ["N", "4e", 0.4519, 0.1193, 0.7199], ["H", "4e", 0.1215, 0.6406, 0.0631], ["H", "4e", 0.3904, 0.5675, 0.1956]], "relaxed_in": "r²SCAN+rVV10", "starting_structure": "a measured one from the Crystallography Open Database"}, "ground_state": {"method": "r²SCAN+rVV10", "program": "dft", "energy_above_hull_meV_per_atom": 256, "magnetic_order": "none"}, "run_times": {"this_property": ["r²SCAN+rVV10 single point with band energies, 6 runs (36 atoms, 24 k-points): from 8 s (bands at 9 k-points) to 42 s (bands at 320 k-points) on 16 vCPUs (AMD EPYC), summing to 2.8 min.", "BoltzTraP2, band interpolation and Boltzmann transport (36 atoms, 7 bands, 556 irreducible k-points): 15 s on 4 vCPUs (Intel Xeon).", "Together these used 45 vCPU-minutes."]}}